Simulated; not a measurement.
{"formula": "Tl2O", "space_group": "R-3m", "property": "relaxed structure and ground state", "method": {"name": "PBE+D3", "program": "dft", "in_general": "The crystal is relaxed with density functional theory in a plane-wave PAW code, using PBE+D3, with spin. That is PBE, a GGA functional, with the D3(BJ) correction for dispersion forces. DFT starts from a learned potential's guess (PET-MAD or PET-OMat) where that lies near the starting structure, and from the starting structure too where the guess goes far. A few collinear magnetic orders are tried wherever a moment survives, and the relaxation keeps the starting symmetry unless such an order lowers it. All this is at 0 K, for perfectly ordered crystals, without zero-point energy, spin–orbit coupling or a Hubbard U.", "caveats": ["Spin–orbit coupling, which is left out, may narrow or close this gap. In our tests on 202 insulators with thallium, pooled over methods from PBE and r²SCAN to hybrids and G₀W₀, it took 0.15 eV off the gap in the median, and up to 1.0."]}, "structure": {"cell": {"a": 3.568, "c": 37.841}, "sites": [["Tl", "6c", 0, 0, 0.1232], ["Tl", "6c", 0, 0, 0.2901], ["O", "6c", 0, 0, 0.4167]], "relaxed_in": "PBE+D3", "starting_structure": "a measured one from the Crystallography Open Database", "before_relaxation": {"space_group": "R-3m", "cell": {"a": 3.516, "c": 37.84}, "sites": [["Tl", "6c", 0, 0, 0.123], ["Tl", "6c", 0, 0, 0.29], ["O", "6c", 0, 0, 0.417]]}}, "values": {"volume_Å3_per_atom": 23.18, "density_g_per_cm3": 10.14, "formation_energy_eV_per_atom": -0.581, "band_gap_eV": 0.42, "least_direct_gap_eV": 0.48, "magnetic_order": "none"}, "measured": ["Measured at an unlisted temperature: a = 3.516 Å and c = 37.840 Å (Sabrowsky, Zeitschrift für anorganische und allgemeine Chemie 381, 266, 1971; COD 1528007). The relaxed volume is 3.0% larger. In the measured cell, the relaxed fractional coordinates put every atom within 0.02 Å of its measured place."], "notes_on_the_results": {"notes": ["Relaxed Tl₂O: space group R-3m, 6 atoms in the primitive cell, 23.18 Å³ per atom, 10.14 g/cm³", "Neighbours: Tl1 has 3 O at 2.55 Å [TlO₃ trigonal pyramid]. Tl2 has 3 O at 2.56 Å [TlO₃ trigonal pyramid]. O has 6 Tl (3 at 2.55 and 3 at 2.56 Å) [OTl₆ octahedron]. The shortest Tl–Tl distance is 3.57 Å.", "The strongest bonds, judged by their lengths, form layers, and the shortest contact between those is Tl–Tl at 3.86 Å.", "Formation energy: −0.581 eV per atom, from hcp Tl (space group P6_3/mmc) and O₂ molecules.", "Magnetism: no moments survive from a start with parallel spins.", "Band gap (PBE+D3): 0.42 eV, indirect, from Γ to the zone-boundary point k = (0.5, 0, 0.5). The least direct gap is 0.48 eV, at Γ. Spin–orbit coupling, which is left out, may narrow or close this gap. In our tests on 202 insulators with thallium, pooled over methods from PBE and r²SCAN to hybrids and G₀W₀, it took 0.15 eV off the gap in the median, and up to 1.0. Here k is in the reciprocal axes of the conventional cell."]}, "run_times": {"this_calculation": ["PBE+D3 single point (6 atoms, 100 k-points, spin-polarised): 7 s on 4 vCPUs (AMD EPYC).", "PBE+D3 relaxation, 2 runs (6 atoms): 6 s (289 k-points, 4 steps) and 16 s (128 k-points, 6 steps) on 4 vCPUs (AMD EPYC).", "PBE+D3 single point with band energies, 4 runs (6 atoms, 196 k-points): from 4 s (bands at 11 k-points) to 11 s (bands at 111 k-points) on 4 vCPUs (AMD EPYC), summing to 31 s.", "s-dftd3, D3 dispersion energies at several volumes (6 atoms): 1 s on 4 vCPUs (AMD EPYC).", "Together these used 4.1 vCPU-minutes."]}}